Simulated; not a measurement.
{"formula": "KZn2TlSb2", "space_group": "P-3m1", "property": "band gap", "method": {"name": "HSE06, without phonons or spin–orbit coupling, but for the values that name the coupling", "program": "dft", "known_error": "In our tests on 56 compounds of Tl, Pb or Bi, HSE06 without spin–orbit coupling missed the measured gap by 0.5 eV on average, and was usually too wide."}, "notes": ["HSE06's band edges were sought on its k-mesh, at points where the ground state's bands lie at or near their edges, and where its own levels pointed to a narrower gap. So a place that symmetry doesn't fix is usually taken from those bands, and is only rough.", "The change that spin–orbit coupling makes to the gap is from HSE06 made self-consistent with it.", "In our tests on 16 gaps under 4 eV, HSE06 with the coupling was 0.2 eV narrower than measured on average, and it can be 1 eV narrower in an ionic crystal.", "Coordinates of k are in the reciprocal axes of the conventional cell."], "structure": {"cell": {"a": 4.497, "c": 10.15}, "sites": [["K", "1a", 0, 0, 0], ["Zn", "2d", "1/3", "2/3", 0.2638], ["Tl", "1b", 0, 0, 0.5], ["Sb", "2d", "1/3", "2/3", 0.7449]], "relaxed_in": "r²SCAN+rVV10", "starting_structure": "a calculated one from the Alexandria database"}, "values": {"band_gap_eV": 0.84, "gap_type": "indirect", "valence_top_at": "near k = (0.02, 0.02, 0.5)", "conduction_bottom_at": "L", "least_direct_gap_eV": 1.18, "least_direct_gap_at": "A", "band_gap_with_spin_orbit_eV": 0.69, "least_direct_gap_with_spin_orbit_eV": 1.05}, "ground_state": {"method": "r²SCAN+rVV10", "program": "dft", "energy_above_hull_meV_per_atom": 17, "band_gap_eV": 0.71, "band_gap_with_spin_orbit_eV": 0.55, "magnetic_order": "none"}, "run_times": {"this_property": ["HSE06 single point with band energies, 2 runs (6 atoms): 10 s (36 k-points, bands at 4 k-points) and 25 s (108 k-points, bands at 6 k-points) on 16 vCPUs (Intel Xeon).", "HSE06+SOC single point with band energies (6 atoms, 36 k-points, bands at 4 k-points): 59 s on 16 vCPUs (Intel Xeon).", "Together these used 25 vCPU-minutes."]}}